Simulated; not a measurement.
{"formula": "Zr2TaB6", "space_group": "P6/mmm", "property": "relaxed structure and formation energy", "method": {"name": "r²SCAN", "program": "dft", "known_error": "On alloys and other crystals with few anions or none in our tests, it missed measured formation enthalpies by 0.05 eV per atom and volumes by 1.5% on average. Its competing phases and elements may have used any of our builds. Put on one zero, their energies agreed within 0.13 meV per atom in nine of ten, but about one magnetic run in fifty ended in another state."}, "notes": ["A learned potential took the relaxation's first steps, and DFT finished it. No distortion of lower symmetry was looked for, except any that an order of spins or orbitals brings, so the crystal may be unstable against one.", "The values with spin–orbit coupling rest on a further run, with no atom moved. All the others leave it out.", "The hull is built from a list of measured and predicted phases of these elements, in the same method. Most of those were relaxed by a learned potential and then loosely by DFT, which in a few left the potential's cell as it was.", "In our tests the cohesive energies of 22 transition metals missed by 0.4 eV per atom on average, and a compound carries its elements' errors in proportion.", "The states at the Fermi level are averaged over about 0.1 eV.", "The formation energy is relative to ω-Zr (lower in r²SCAN than its usual form), bcc Ta and α-rhombohedral B.", "Our list of phases has no other structure of this formula, so none was compared."], "values": {"formation_energy_eV_per_atom": -0.943, "energy_above_hull_meV_per_atom": 13, "cohesive_energy_eV_per_atom": 7.22, "band_gap_eV": 0.0, "states_at_fermi_level_per_eV_per_atom": 0.2, "unenhanced_sommerfeld_coefficient_mJ_per_K2_per_mol_of_atoms": 0.47, "density_g_per_cm3": 8.03, "volume_Å3_per_atom": 9.85, "magnetic_order": "none", "formation_energy_with_spin_orbit_eV_per_atom": -0.941, "band_gap_with_spin_orbit_eV": 0.0, "states_at_fermi_level_with_spin_orbit_per_eV_per_atom": 0.2, "dimensions_of_bonding": 3, "is_polar": false, "nearest_neighbours_Å": {"B–B": 1.79, "Ta–B": 2.49, "Zr–B": 2.51}, "neighbours": {"Zr": "12 B at 2.51 Å, 5 Zr (3 at 3.14 and 2 at 3.46 Å) and 3 Ta at 3.14 Å", "Ta": "12 B at 2.49 Å, 6 Zr at 3.14 Å and 2 Ta at 3.46 Å", "B": "3 B (2 at 1.79 and 1 at 1.85 Å), 2 Ta at 2.49 Å and 4 Zr at 2.51 Å"}, "lowest_mixture_of_other_formulas": [{"formula": "ZrB2", "space_group": "P6/mmm", "share_of_atoms": 0.667, "formation_energy_eV_per_atom": -1.063, "structure_is_from": "the Materials Project"}, {"formula": "Ta5B12", "space_group": "R-3m", "share_of_atoms": 0.236, "formation_energy_eV_per_atom": -0.711, "structure_is_from": "our own calculations"}, {"formula": "Ta3B4", "space_group": "Immm", "share_of_atoms": 0.097, "formation_energy_eV_per_atom": -0.827, "structure_is_from": "the Materials Project"}], "energy_above_that_mixture_meV_per_atom": 13}, "structure": {"cell": {"a": 5.436, "c": 3.463}, "sites": [["Zr", "2c", "1/3", "2/3", 0], ["Ta", "1a", 0, 0, 0], ["B", "6k", 0.3297, 0, 0.5]], "relaxed_in": "r²SCAN", "before_relaxation": {"source": "a calculated one from the Alexandria database", "space_group": "P6/mmm", "cell": {"a": 5.465, "c": 3.456}, "sites": [["Zr", "2c", "1/3", "2/3", 0], ["Ta", "1a", 0, 0, 0], ["B", "6k", 0.3292, 0, 0.5]]}}, "notes_on_the_results": {"notes": ["The relaxed crystal is itself among the listed phases, one from Alexandria.", "No lower state came from starting with parallel or opposed spins."]}, "run_times": {"relaxation_and_ground_state": ["The learned potential PET-MAD, first guess at the structure, which DFT may not use (9 atoms): 9 s on 4 vCPUs (Intel Xeon).", "r²SCAN single point, 9 runs: from 3 s (9 atoms, 490 k-points, light settings) to 17 s (18 atoms, 240 k-points, spin-polarised, light settings) on 4 vCPUs, summing to 76 s.", "r²SCAN single point (18 atoms, 240 k-points, spin-polarised, light settings): 6 s on 16 vCPUs (AMD EPYC).", "r²SCAN relaxation (9 atoms, 539 k-points, 7 steps): 12 s on 4 vCPUs (Intel Xeon Platinum 8375C).", "r²SCAN single point with band energies (9 atoms, 539 k-points, bands at 204 k-points): 10 s on 4 vCPUs (Intel Xeon 6975P-C).", "r²SCAN single point with density of states (9 atoms, 243 k-points, 1,944-point k-mesh for the density of states): 11 s on 4 vCPUs (AMD EPYC).", "r²SCAN+SOC single point with density of states (9 atoms, 243 k-points, 1,944-point k-mesh for the density of states): 16 s on 4 vCPUs (AMD EPYC 9R45).", "Together these used 11 vCPU-minutes."]}}